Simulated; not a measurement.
{"formula": "NiGaO3", "space_group": "P-1", "property": "orbital make-up of the electronic states", "method": {"name": "r²SCAN+U (U = 2.4 eV on Ni), with Löwdin's projections of the states", "program": "our DFT code", "known_error": "In our tests on eleven compounds of Cr to Ni, VASP's U, which acts on other orbitals than our DFT code's, gave the d states 1 to 9 points more of the valence edge, in one made the lowest empty state another band's, and moved the d states' centre up by up to 0.4 eV and the anion's p down by up to 0.6 in the five where those were compared, while another choice of orbitals often changes a share by 10 to 60% of itself."}, "notes": ["Our DFT code projects the states on free atoms' orbitals, made orthogonal by Löwdin's method, and our own script averages over energy, so counts and shares are approximate.", "A shell's centre is the mean energy of the middle 80% of its filled states, over all its element's atoms, and its marks are the means around their 10% and 90% points. Its count includes its share of the bonds, so a formally empty shell has one too.", "What a shell has below the lowest energy that is counted, as in the 2s bands of N, O and F, is left out, so its count can be short.", "Energies are from the valence-band top, and states are counted down to −12 eV, or −17 for Ga 4s. A shell may have gaps between its marks, so its centre is a mean and needn't be a level. Weight in a distant band can pull a mark far out, and the centre too.", "The U lowers the filled states of the shell that it acts on and raises the empty ones, so these figures depend on its size.", "The shares of the highest filled and the lowest empty state are means over any states that are degenerate with them. Those within 0.3 eV can differ, since a flatter band nearby can outweigh that state.", "The rest of the states lies in shells that aren't named, such as most elements' outer s, or in no orbital, as between the atoms. Most metals' empty p shells aren't projected on, so their neighbours' counts and shares take in part of that weight.", "The remaining notes are on the crystal's structure and ground state.", "In our tests on oxides, the gap in r²SCAN with a U missed measured ones by 0.5 eV on average, and was about as often too wide as too narrow.", "r²SCAN+U can choose the wrong magnetic order, or give one to a crystal that really has none."], "caution": "The crystal's structure or ground state is in some doubt; see the notes after the results.", "values": {"filled_shells": {"Ni 3d": {"electrons_per_atom": 8.0, "centre_eV": -3.28, "lower_mark_eV": -5.6, "upper_mark_eV": -1.2}, "Ga 4s": {"electrons_per_atom": 0.5, "centre_eV": -6.06, "lower_mark_eV": -7.2, "upper_mark_eV": -2.5}, "Ga 4p": {"electrons_per_atom": 0.7, "centre_eV": -4.21, "lower_mark_eV": -6.2, "upper_mark_eV": -1.6}, "O 2p": {"electrons_per_atom": 5.0, "centre_eV": -3.08, "lower_mark_eV": -6.2, "upper_mark_eV": -0.8}}, "shares_within_0.3_eV_of_the_valence_band_top_percent": {"O 2p": 72, "Ni 3d": 25, "Ga 4p": 1, "the rest": 3}, "shares_within_0.3_eV_of_the_conduction_band_bottom_percent": {"O 2p": 52, "Ni 3d": 41, "Ga 4p": 2, "Ga 4s": 1, "the rest": 5}, "shares_of_the_highest_filled_state_percent": {"O 2p": 75, "Ni 3d": 22, "Ga 4p": 1, "the rest": 3}, "shares_of_the_lowest_empty_state_percent": {"O 2p": 49, "Ni 3d": 42, "Ga 4p": 2, "Ga 4s": 1, "the rest": 6}}, "structure": {"cell": {"a": 4.871, "b": 4.927, "c": 5.187, "alpha": 62.45, "beta": 89.3, "gamma": 62.32}, "sites": [["Ni", "2i", 0.1546, 0.1928, 0.4626], ["Ga", "2i", 0.3578, 0.7831, 0.0734], ["O", "2i", 0.049, 0.0075, 0.2537], ["O", "2i", 0.2529, 0.2919, 0.7481], ["O", "2i", 0.4294, 0.3167, 0.2421]], "relaxed_in": "r²SCAN+U (U = 2.4 eV on Ni)", "starting_structure": "a calculated one from the Alexandria database"}, "ground_state": {"method": "r²SCAN+U", "program": "our DFT code", "energy_above_hull_meV_per_atom": 113, "magnetic_order": "antiferromagnetic"}, "notes_on_the_results": {"notes": ["The remaining notes are on the crystal's structure and ground state.", "The electrons with a U may settle in several states, and this is the lowest that a search found in this cell."]}, "run_times": {"this_property": ["Our DFT code, r²SCAN+U single point with density of states (20 atoms, 196 k-points, 1,092-point k-mesh for the density of states, spin-polarised): 1.9 min on 16 vCPUs (AMD EPYC)."]}}